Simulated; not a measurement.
{"formula": "Cu3NiO(PO4)2", "space_group": "P2_1/c", "property": "electric field gradients and quadrupole couplings", "method": {"name": "r²SCAN+U (U = 3 eV on Cu and 2.4 eV on Ni)", "program": "our DFT code", "known_error": "In our tests on 74 crystals, none a known magnet or with a U, 83 quadrupole couplings lay typically 10% from the measured ones, but small ones can be far off, and in four salts with nearly degenerate d orbitals Fe's Mössbauer splittings were mostly 1.6 to 3 times too large."}, "notes": ["The gradients are for atoms at rest. Vzz is the tensor's principal value of largest size. A coupling is the size of eQVzz/h, for the isotope's tabulated quadrupole moment Q (Stone, IAEA, INDC(NDS)-0833, 2021). A site's number counts its element's sites in the structure's order.", "The gradient at Ni is less sure than the known error says. In our repeats of gradients over 0.3 × 10²¹ V/m² that passed our other checks, our DFT code's and VASP's sizes differed by over a quarter at 17 of 48 sites of Ni and 12 of 44 of Ir, against 4% of all others.", "The gradients are those of the magnetic state, whose order, uneven filling of the orbitals or slight distortion can give a site a gradient or an asymmetry that the structure's symmetry forbids. Where it makes a site's atoms differ, the largest is given. An NQR line leaves out the hyperfine field of that order, which would split it.", "The remaining notes are on the crystal's structure and ground state.", "In our tests on ten oxides and oxychlorides of divalent Cu, the gap in r²SCAN with a U missed measured ones by 0.4 eV on average, and was from 1.0 too narrow to 0.4 too wide.", "r²SCAN+U can choose the wrong magnetic order, or give one to a crystal that really has none.", "Where Cu is beyond divalent, the gap and the moments can be false: r²SCAN with a U gave both to LaCuO₃, whose films are paramagnetic metals (Wang et al., arXiv:2504.07369, 2025)."], "caution": "Some of these results are doubtful; see the notes after them.", "values": {"sites": {"Cu1": {"Vzz_1e21_V_per_m2": 18.9, "asymmetry": 0.44, "Vzz_axis": "towards a neighbouring O", "isotope": "63Cu", "quadrupole_coupling_size_MHz": 101, "highest_NQR_line_MHz": 51.8}, "Cu2": {"Vzz_1e21_V_per_m2": -12.9, "asymmetry": 0.28, "Vzz_axis": "at 81° to its shortest bond (to O)", "isotope": "63Cu", "quadrupole_coupling_size_MHz": 68.8, "highest_NQR_line_MHz": 34.8}, "Cu3": {"Vzz_1e21_V_per_m2": 16.7, "asymmetry": 0.8, "Vzz_axis": "towards a neighbouring O", "isotope": "63Cu", "quadrupole_coupling_size_MHz": 88.8, "highest_NQR_line_MHz": 48.9}, "Ni": {"Vzz_1e21_V_per_m2": 1.7, "asymmetry": 0.24, "isotope": "61Ni", "quadrupole_coupling_size_MHz": 6.68, "highest_NQR_line_MHz": 3.37}, "P1": {"Vzz_1e21_V_per_m2": -1.5, "asymmetry": 0.55}, "P2": {"Vzz_1e21_V_per_m2": -1.57, "asymmetry": 0.69}, "O1": {"Vzz_1e21_V_per_m2": 8.75, "asymmetry": 0.83, "isotope": "17O", "quadrupole_coupling_size_MHz": 5.42, "highest_NQR_line_MHz": 1.47}, "O2": {"Vzz_1e21_V_per_m2": 8.84, "asymmetry": 0.86, "isotope": "17O", "quadrupole_coupling_size_MHz": 5.47, "highest_NQR_line_MHz": 1.48}, "O3": {"Vzz_1e21_V_per_m2": 9.28, "asymmetry": 0.92, "isotope": "17O", "quadrupole_coupling_size_MHz": 5.75, "highest_NQR_line_MHz": 1.54}, "O4": {"Vzz_1e21_V_per_m2": -9.27, "asymmetry": 0.93, "isotope": "17O", "quadrupole_coupling_size_MHz": 5.74, "highest_NQR_line_MHz": 1.53}, "O5": {"Vzz_1e21_V_per_m2": 9.06, "asymmetry": 0.71, "isotope": "17O", "quadrupole_coupling_size_MHz": 5.61, "highest_NQR_line_MHz": 1.56}, "O6": {"Vzz_1e21_V_per_m2": -3.27, "asymmetry": 0.8, "isotope": "17O", "quadrupole_coupling_size_MHz": 2.03, "highest_NQR_line_MHz": 0.554}, "O7": {"Vzz_1e21_V_per_m2": 8.72, "asymmetry": 0.79, "isotope": "17O", "quadrupole_coupling_size_MHz": 5.4, "highest_NQR_line_MHz": 1.48}, "O8": {"Vzz_1e21_V_per_m2": -8.95, "asymmetry": 0.78, "isotope": "17O", "quadrupole_coupling_size_MHz": 5.54, "highest_NQR_line_MHz": 1.52}, "O9": {"Vzz_1e21_V_per_m2": 9.17, "asymmetry": 0.47, "isotope": "17O", "quadrupole_coupling_size_MHz": 5.67, "highest_NQR_line_MHz": 1.64}}}, "structure": {"cell": {"a": 8.214, "b": 9.865, "c": 9.761, "beta": 126.38}, "sites": [["Cu", "4e", 0.0761, 0.0521, 0.4017], ["Cu", "4e", 0.2593, 0.1891, 0.2522], ["Cu", "4e", 0.4222, 0.6072, 0.875], ["Ni", "4e", 0.2691, 0.6446, 0.5018], ["P", "4e", 0.0319, 0.1569, 0.864], ["P", "4e", 0.3887, 0.5989, 0.2465], ["O", "4e", 0.0038, 0.752, 0.2832], ["O", "4e", 0.1088, 0.019, 0.8521], ["O", "4e", 0.1642, 0.5629, 0.108], ["O", "4e", 0.1662, 0.6351, 0.6543], ["O", "4e", 0.1781, 0.2354, 0.0292], ["O", "4e", 0.3195, 0.062, 0.4214], ["O", "4e", 0.4146, 0.6779, 0.3942], ["O", "4e", 0.4501, 0.6923, 0.155], ["O", "4e", 0.4864, 0.53, 0.6974]], "relaxed_in": "r²SCAN+U (U = 3 eV on Cu and 2.4 eV on Ni)", "starting_structure": "a calculated one from the Materials Project"}, "ground_state": {"method": "r²SCAN+U", "program": "our DFT code", "energy_above_hull_meV_per_atom": 0, "magnetic_order": "antiferromagnetic"}, "notes_on_the_results": {"notes": ["By Löwdin's projections, Cu1's d orbitals hold 9.24 electrons, and dxy + dx²−y² − (dxz + dyz)/2 − dz² is +0.68, with z along the axis of Vzz; Cu2's d orbitals hold 9.26 electrons, and dxy + dx²−y² − (dxz + dyz)/2 − dz² is −0.65, with z along the axis of Vzz; Cu3's d orbitals hold 9.26 electrons, and dxy + dx²−y² − (dxz + dyz)/2 − dz² is +0.62, with z along the axis of Vzz. These counts move charge from anions to cations, so they compare only between sites with like neighbours, and to about 0.03 electron. A positive imbalance makes Vzz more positive, but uneven p orbitals, which aren't counted, often outweigh it.", "Where the asymmetry is near 1, Vzz's sign and axis say little.", "The remaining notes are on the crystal's structure and ground state.", "The electrons with a U may settle in several states, and this is the lowest that a search found in this cell."]}, "run_times": {"this_property": ["Our DFT code, r²SCAN+U single point with electric field gradients (60 atoms, 60 k-points, spin-polarised): 3.7 min on 16 vCPUs (AMD EPYC).", "Our DFT code, r²SCAN+U single point (60 atoms, 60 k-points, spin-polarised): 4.1 min on 16 vCPUs (AMD EPYC).", "Together these used 2.1 vCPU-hours."]}}